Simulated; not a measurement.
{"formula": "K2SnO2", "space_group": "P2_12_12_1", "property": "orbital make-up of the electronic states", "method": {"name": "r²SCAN, with Löwdin's projections of the states", "program": "our DFT code", "known_error": "In our tests on 61 crystals, our DFT code and VASP agreed within 0.05 eV on a centre and 1 point on a share nine times in ten, but another choice of orbitals often changes a share by 10 to 60% of itself, and typically moves a centre by 0.1 eV, or by 0.3 for an early metal's d and 0.7 for a metal's p."}, "notes": ["Our DFT code projects the states on free atoms' orbitals, made orthogonal by Löwdin's method, and our own script averages over energy, so counts and shares are approximate.", "A shell's centre is the mean energy of the middle 80% of its filled states, over all its element's atoms, and its marks are the means around their 10% and 90% points. Its count includes its share of the bonds, so a formally empty shell has one too.", "What a shell has below the lowest energy that is counted, as in the 2s bands of N, O and F, is left out, so its count can be short.", "Energies are from the valence-band top, and states are counted down to −12 eV, or −17 for K 3p and Sn 5s. A shell may have gaps between its marks, so its centre is a mean and needn't be a level. Weight in a distant band can pull a mark far out, and the centre too.", "The shares of the highest filled and the lowest empty state are means over any states that are degenerate with them. Those within 0.3 eV can differ, since a flatter band nearby can outweigh that state.", "These states are calculated without spin–orbit coupling, which would split Sn 5p.", "The remaining notes are on the crystal's structure and ground state.", "The gap in r²SCAN is typically 20 to 30% too narrow, by our tests."], "caution": "Some of these results are doubtful; see the notes after them.", "structure": {"cell": {"a": 5.574, "b": 7.226, "c": 10.799}, "sites": [["K", "4a", -0.0007, 0.1367, 0.2372], ["K", "4a", 0.0068, 0.1129, 0.9176], ["Sn", "4a", 0.0092, 0.608, 0.94], ["O", "4a", 0.0132, 0.4091, 0.0694], ["O", "4a", 0.1308, 0.3159, 0.4487]], "relaxed_in": "r²SCAN", "starting_structure": "a calculated one from the Materials Cloud three-dimensional crystals database, as copied in the data set Massive Atomic Diversity"}, "values": {"filled_shells": {"K 3p": {"electrons_per_atom": 5.9, "centre_eV": -13.47, "lower_mark_eV": -13.8, "upper_mark_eV": -13.2}, "Sn 5s": {"electrons_per_atom": 1.3, "centre_eV": -4.89, "lower_mark_eV": -7.0, "upper_mark_eV": -0.4}, "Sn 5p": {"electrons_per_atom": 1.5, "centre_eV": -2.36, "lower_mark_eV": -4.0, "upper_mark_eV": -0.3}, "O 2p": {"electrons_per_atom": 5.1, "centre_eV": -2.24, "lower_mark_eV": -4.7, "upper_mark_eV": -0.9}}, "shares_within_0.3_eV_of_the_valence_band_top_percent": {"O 2p": 50, "Sn 5p": 24, "Sn 5s": 16, "the rest": 9}, "shares_within_0.3_eV_of_the_conduction_band_bottom_percent": {"Sn 5p": 37, "O 2p": 11, "Sn 5s": 3, "the rest": 49}, "shares_of_the_highest_filled_state_percent": {"O 2p": 48, "Sn 5p": 26, "Sn 5s": 17, "the rest": 9}, "shares_of_the_lowest_empty_state_percent": {"Sn 5p": 36, "O 2p": 11, "the rest": 54}}, "ground_state": {"method": "r²SCAN", "program": "our DFT code", "energy_above_hull_meV_per_atom": 0, "magnetic_order": "none"}, "notes_on_the_results": {"notes": ["The highest energy at which K 3p holds most of the states is −13.14 eV, and the next band begins 6.05 eV above that.", "The rest of the states lies in shells that aren't named, such as most elements' outer s, or in no orbital, as between the atoms. At the conduction-band bottom it is so large that the named shells are a poor description. Most metals' empty p shells aren't projected on, so their neighbours' counts and shares take in part of that weight."]}, "run_times": {"this_property": ["Our DFT code, r²SCAN single point with density of states (20 atoms, 60 k-points, 480-point k-mesh for the density of states): 71 s on 16 vCPUs (AMD EPYC)."]}}